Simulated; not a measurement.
{"formula": "Ba4Au3Sn", "space_group": "Pmm2", "property": "Bader charges", "method": {"name": "r²SCAN, with Bader's analysis of the density", "program": "our DFT code", "known_error": "In our tests on over 100 crystals, our DFT code's and VASP's mean charges of an element differed by 0.01 e in the median, and by about 0.3 e at most, in perchlorates, where our DFT code's match a calculation with all the electrons."}, "notes": ["Sites are numbered by element in the order of the structure's list, and are given only where an element's atoms differ by 0.05 e or more.", "A Bader charge is not an oxidation state: in a salt it's usually smaller, and in an alloy it also counts how the atoms share the space.", "Our own script averages the atoms' charges, and gives any maximum of the density on a bond between two like atoms of a non-metal or metalloid to those atoms.", "Electrons between the atoms, as in an electride, count as an atom's unless the density has a maximum there.", "The values leave out spin–orbit coupling."], "values": {"mean_charges_e": {"Ba": 1.19, "Au": -1.22, "Sn": -1.11}, "charges_of_unlike_sites_e": {"Au1": -1.16, "Au2": -1.17, "Au3": -1.33}, "mean_basin_volumes_Å3": {"Ba": 31.3, "Au": 38.5, "Sn": 42.0}}, "structure": {"cell": {"a": 4.78, "b": 4.908, "c": 12.05}, "sites": [["Ba", "1a", 0, 0, 0], ["Ba", "1b", 0, 0.5, 0.2834], ["Ba", "1c", 0.5, 0, 0.5023], ["Ba", "1d", 0.5, 0.5, 0.7735], ["Au", "1a", 0, 0, 0.709], ["Au", "1b", 0, 0.5, 0.5669], ["Au", "1c", 0.5, 0, 0.212], ["Sn", "1d", 0.5, 0.5, 0.073]], "relaxed_in": "r²SCAN", "starting_structure": "a calculated one from the Alexandria database"}, "ground_state": {"method": "r²SCAN", "program": "our DFT code", "energy_above_hull_meV_per_atom": 56, "magnetic_order": "none"}, "run_times": {"this_property": ["Our DFT code, r²SCAN single point with Bader charges (8 atoms, 336 k-points): 43 s on 4 vCPUs (AMD EPYC)."]}}